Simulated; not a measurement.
{"formula": "RhSn", "space_group": "P2_13", "property": "electron–phonon coupling and superconductivity", "method": {"name": "Harmonic phonons and their coupling to the electrons by linear response in r²SCAN, without spin–orbit coupling, and then the isotropic Eliashberg equations, with an assumed μ* of 0.13, the conventional value (arXiv:cond-mat/9604124), which we take at the phonons' root mean square energy", "program": "dft", "known_error": "In our tests on 39 superconductors it gave 0.3 to 5.5 times the measured transition temperature, and typically 1.3 times, on 20 its λ was typically 1.5 times the value inferred from experiment, and a few metals that hardly superconduct, or don't, got transitions of up to 12 K."}, "notes": ["The mesh of phonons stands for a supercell 15 Å wide. The electrons' smearing of 0.4 eV, with which the phonons were calculated, can hide a weak charge-density wave. For the sums over the Fermi surface, the phonons and their coupling were interpolated onto a much denser mesh.", "A transition temperature of zero means that none was found down to 0.1 K.", "The remaining notes are on the crystal's structure and ground state.", "A real form can lie above another if it is made at high pressure or temperature. DFT can also misrank two forms, as r²SCAN puts rutile above anatase, and hcp Co above bcc."], "caution": "Some of these results are doubtful; see the notes after them.", "structure": {"cell": {"a": 5.154}, "sites": [["Rh", "4a", 0.1054, 0.1054, 0.1054], ["Sn", "4a", 0.4101, 0.4101, 0.4101]], "relaxed_in": "r²SCAN", "starting_structure": "a measured one from the Crystallography Open Database"}, "values": {"electron_phonon_coupling_lambda": 0.15, "lambda_by_the_element_that_moves": {"Rh": 0.08, "Sn": 0.07}, "three_lowest_branches_share_of_lambda_percent": 18, "most_strongly_coupled_share_of_the_zone_that_gives_half_of_lambda_percent": 33, "superconducting_temperature_K": 0.0, "superconducting_temperature_at_other_mu_star_K": {"0.10": 0, "0.16": 0}, "superconducting_temperature_anisotropic_K": 0.0, "sommerfeld_coefficient_with_phonon_enhancement_mJ_per_K2_per_mol_of_formula_units": 1.3, "states_of_both_spins_at_fermi_level_per_eV_per_atom": 0.23, "plasma_energy_eV": 1.9, "root_mean_square_fermi_speed_1e6_m_per_s": 0.32, "coupling_weighted_logarithmic_mean_phonon_energy_meV": 14, "coupling_weighted_root_mean_square_phonon_energy_meV": 16, "lambda_times_mean_square_phonon_energy_meV2": 40, "phonon_energy_below_which_half_of_lambda_lies_meV": 15, "highest_phonon_energy_meV": 27}, "ground_state": {"method": "r²SCAN", "program": "dft", "energy_above_hull_meV_per_atom": 27, "magnetic_order": "none"}, "notes_on_the_results": {"notes": ["With an eighth of the points on the mesh for the Fermi surface, λ comes out 1% lower. The full mesh's density of states is within 3% of the converged one. The phonons' own mesh wasn't refined. The phonons were calculated directly at none of the wavevectors that would double the primitive cell, so an instability there could be missed.", "The remaining notes are on the crystal's structure and ground state.", "The crystal lies 27 meV per atom above another structure of this formula, one built by analogy with a form of RhGe, in space group Pnma."]}, "run_times": {"this_property": ["r²SCAN single point, 2 runs (8 atoms): 3 s (5×5×5 k-mesh) and 9 s (686 k-points) on 4 vCPUs.", "r²SCAN relaxation (8 atoms, 250 k-points, 2 steps): 10 s on 4 vCPUs (Intel Xeon 6975P-C).", "r²SCAN DFPT electron–phonon coupling with its ground state, Boltzmann resistivity and Eliashberg equations (8 atoms, 6×6×6 k-mesh, 3×3×3 q-mesh, 16×16×16 fine k- and q-mesh): 8.0 min on 60 vCPUs (Intel Xeon).", "Together these used 8.1 vCPU-hours."]}}